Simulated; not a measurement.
{"formula": "Sc3Ag2Sn", "space_group": "Cmmm", "property": "Mössbauer parameters", "of": {"nucleus": "119Sn"}, "method": {"name": "r²SCAN", "program": "dft", "known_error": "In our tests its isomer shifts missed 27 measured ones by 0.12 mm/s on average, and its splittings were typically a quarter off, and too large for tin(II)."}, "notes": ["The parameters are for atoms at rest. Velocities are for the γ ray of 23.87 keV. The splitting has the sign of eQVzz, for the excited level's tabulated quadrupole moment Q of −132 mb (Stone, IAEA, INDC(NDS)-0833, 2021).", "The isomer shift is against CaSnO₃ or SnO₂, from the density at the nucleus by a straight line that is fitted to the measured shifts of 27 sites. How well it ranks similar crystals hasn't been tested.", "Spin–orbit coupling is left out, which can move the gradients at and beside Sn. In our tests it moved some heavy elements' by next to nothing, and Bi's in Bi₂Se₃ by over half.", "Where the asymmetry is near 1, the signs and Vzz's axis say little."], "values": {"sites": {"Sn": {"isomer_shift_mm_per_s": 1.85, "quadrupole_splitting_mm_per_s": -0.25, "Vzz_1e21_V_per_m2": 2.71, "asymmetry": 0.89, "Vzz_axis": "along b"}}}, "structure": {"cell": {"a": 4.742, "b": 14.336, "c": 3.682}, "sites": [["Sc", "2a", 0, 0, 0], ["Sc", "4i", 0, 0.3297, 0], ["Ag", "4j", 0, 0.1697, 0.5], ["Sn", "2c", 0.5, 0, 0.5]], "relaxed_in": "r²SCAN", "starting_structure": "a calculated one from the Alexandria database"}, "ground_state": {"method": "r²SCAN", "program": "dft", "energy_above_hull_meV_per_atom": 93, "magnetic_order": "none"}, "notes_on_the_results": {"notes": ["By Löwdin's projections, Sn's valence shell holds 1.46 s and 3.50 p electrons, of which the p orbital along the axis of Vzz holds 1.20 electrons, and the two across it 1.15 each on average. These counts move charge from anions to cations, so they compare only between sites with like neighbours, and to about 0.03 electron. In our tests an imbalance of under 0.2 electron followed the gradient poorly. In a few test crystals an s electron was worth about +3.6 mm/s of shift, and a p electron −0.4."]}, "run_times": {"this_property": ["r²SCAN single point with electric field gradients (6 atoms, 3,072 k-points): 18 s on 16 vCPUs (AMD EPYC).", "r²SCAN single point with electric field gradients (6 atoms, 1,500 k-points): 36 s on 4 vCPUs (AMD EPYC).", "r²SCAN single point (6 atoms, 672 k-points): 26 s on 4 vCPUs (AMD EPYC).", "Together these used 8.9 vCPU-minutes."]}}